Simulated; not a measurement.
{"formula": "Ni3Sn", "space_group": "Pm-3m", "property": "Raman spectrum", "method": {"name": "harmonic modes at Γ, from force constants by perturbation theory in r²SCAN", "program": "The DFT code, with our own scripts for the modes and their symmetries", "known_error": "In our tests on 8 metals, half of 23 measured Raman lines were met within 2.1%, but three were 13 to 15% off."}, "notes": ["The k-points can move a metal's low modes far: in our tests a denser mesh raised one by half in one metal, and made a large imaginary one real in another.", "The values leave out spin–orbit coupling."], "values": {"lines_allowed_by_symmetry": 0, "strongest_line_cm-1": null, "strongest_line_percent_of_area": null, "strongest_line_efficiency_1e-9_per_cm_per_sr": 0, "total_efficiency_1e-9_per_cm_per_sr": 0, "lines": [], "optical_modes_by_where_symmetry_allows_them": {"infrared": "2T1u", "neither Raman nor infrared": "T2u"}}, "structure": {"cell": {"a": 3.688}, "sites": [["Ni", "3c", 0, 0.5, 0.5], ["Sn", "1a", 0, 0, 0]], "relaxed_in": "r²SCAN", "starting_structure": "a measured one from the Crystallography Open Database"}, "ground_state": {"method": "r²SCAN", "program": "dft", "energy_above_hull_meV_per_atom": 6, "magnetic_order": "none"}, "notes_on_the_results": {"notes": ["There is no first-order Raman line. Weaker scattering by pairs of phonons isn't calculated.", "A separate calculation of its harmonic spectrum, by frozen waves, found no imaginary mode at its own wavevectors."]}, "run_times": {"this_property": ["r²SCAN DFPT Γ-point phonons with their ground state (4 atoms, 4,394 k-points): 2.8 min on 16 vCPUs (AMD EPYC)."]}}